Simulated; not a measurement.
{"film": "Al3Sc", "face": "Al₃Sc(111)", "precursor": "ScCp3", "co_reactants": ["Al(N(CH3)2)3", "H2"], "abbreviations": {"CpH": "cyclopentadiene, C5H6", "Cp": "cyclopentadienyl, C5H5"}, "about": "A calculated cycle of thermal atomic layer deposition (ALD), in growth on one face of the film itself, so it says nothing of nucleation on another material. Its values are calculated, and use a measurement only where they say so. The precursor and the process may never have been tried, and volatility wasn't calculated. * marks an adsorbed species, (g) a gas and (s) a solid. Formulas show which atoms are joined, and no multiple bonds.", "caveat": "In rev-vdW-DF2's tests of this slab with Cl, CO and an adatom, a finer k-mesh than the energies' moved an energy of adsorption by up to 0.03 eV (2.3%), a wider cell (where the site was the same) by 0.04 eV (2.8%), and more held layers by 0.11 eV (7.6%), where the percentages are of those energies' mean size.", "series": ["Thermal ALD on Al₃Sc(111) with Al(N(CH3)2)3 and then H2, in which the metal's precursor changes", "Thermal ALD on Al₃Sc(111) from ScCp3, in which the co-reactant changes", "Thermal ALD from ScCp3 and Al(N(CH3)2)3 and then H2, in which the film or its face changes"], "conditions": "ScCp3 at 10 Pa for 2 s, then Al(N(CH3)2)3 at 100 Pa for 10 s, then H2 at 100 Pa for 10 s, each followed by 5 s in vacuum. Single Al(N(CH3)2)3 units are in equilibrium with larger molecules, which are taken to land as such units with no barrier.", "method": {"slab": "The slab was cut from the crystal at rev-vdW-DF2's lattice (a = 4.094 Å), and is 7.3 Å thick, with its lowest 50% of atoms held and Al and Sc outermost. In rev-vdW-DF2 it had the lowest surface energy of 9 endings of 5 low-index faces that aren't polar, each in its smallest cell, at chemical potentials midway between those of the film's equilibria with its two neighbouring solids.", "dft": "Plane-wave PAW DFT in our DFT code. Each adsorbed fragment and each step was calculated alone on a slab about 11 to 14 Å wide. Learned potentials proposed poses and paths, and rev-vdW-DF2 gave the structures and the adsorbates' harmonic vibrations. r²SCAN+rVV10, optB88-vdW and RPBE are single points on those. optB88-vdW is close kin to rev-vdW-DF2, so their agreement shows little. RPBE has no dispersion, and can leave a molecule unbound on those structures, which acts as a false barrier to its landing, so its kinetics means little for bulky precursors.", "network": "The steps were listed by rule: the loss of each ligand, the scissions of small fragments, chosen transfers of H and of ligands, and the ways to volatile products. A step outside that list may be faster. A metal complex or silane that any of our cycles doses is taken only in the pose in which it lands, even where a step makes it on the face. Some have a form that is lower by 0.2 to about 2 eV, so such a step can be far too slow. A larger ligand breaks down only by the one or two routes that a rough search with the learned potential PET-MAD found easiest, and takes H in one order. That choice matters: for one Ru precursor, adding other cycles' carbon fragments cut the growth 7 to 600 times, and the precursor's own deposition thousands of times. The co-reactant by itself runs on all this cycle's steps, which depend on the precursor's ligands, so its own deposit, and whether growth counts as self-limited, can differ greatly between cycles on one face.", "rates": "Harmonic transition-state theory, on the adsorbates' own modes less a saddle's lowest, with those under 50 cm⁻¹ raised to that, and ideal gases with their full entropy. There's no tunnelling, and equivalent paths count once. Diffusion and a molecule's landing in its adsorbed state are assumed to have no barrier. An atom joins or leaves a solid, with no barrier, as a bare adatom. On a flat face a lone one usually lies well above the solid, so the last ligand may leave more easily at a real step or island. A metal atom can also do so with one of the face's O, as at a kink, and in a further run with one halogen. Either can give etching, which may or may not be real. Where DFT's layers of a compound film's own elements, or of Al or Zn, gather into islands, atoms also pass straight between those and the solids, which can speed etching as well as growth, though a step's values are a lone adatom's. Other atoms first have to leave theirs.", "simulation": "Our own mean-field rate equations, with 15 sites a nm² and nothing fitted to measurements, ran from the clean face for up to 100 cycles. Residues can go on building up for thousands, so even a growth that isn't marked as still changing may later fall, or stop. By-products never return, one with a metal, Si or B but no C or H leaves no faster than its vapour pressure in that functional allows (where it isn't also a reactant, and the calculated solids and 100 Pa of O2 can make it up; RPBE's is often many powers of ten above the others', and can give false etching), and the face keeps its structure. In a cycle, residues stay on top and block the face, and a solid that their chemical potentials favour is only noted. The precursor was also run by itself, on the steps that all its cycles on this face share, and once more with its metal's carbides, nitrides, oxides and phosphides free to grow and one atomic layer of the film within reach. Any carbon of its own can also become graphite, with no barrier, in a third such run, and in no other. In those three its own O, and its N except on a nitride, are crowded as its other fragments are. No other solid has a surface of its own, so the model can miss the growth of an oxide that ends a real window. The cycles ended sooner only where they repeated exactly, or were very slow to integrate. Any others are marked as still changing if their deposit varied by over 5% plus 0.005 atoms a nm² in the last 30, unless they swing. A swing's mean can depend on the time steps. The metal and each calculated compound of the film's two elements can grow, with no barrier to nucleation or to mixing, though a bare metal atom reaches a compound only through its pure solid, and one atomic layer of the earlier film can react in each cycle, or in the whole of a reactant's run by itself. Many windows rest on that depth. Bare foreign adatoms that are under 1e-20 a site name no solid, unless the face also holds islands of them, or bare carbon chains.", "crowding": "A fragment's binding weakens as in DFT's layers of it, or of one with the same two or more atoms other than H, and steeply beyond the densest, which a small cell can make too sharp for a large ligand. Any other, and NH3, is raised by the layer's spreading pressure times its van der Waals footprint, and if it's volatile by at most its binding. Any attraction in DFT's layers is left out, unless single atoms gather into islands. A gas with a calculated vapour pressure counts as volatile above 1e-4 Pa, a sharp switch that can itself start or stop the growth. Only this cycle's own layers lend their curves, so another cycle on this face may crowd the same fragment differently. A molecule that may lie on top of the layer takes almost no room, so one that evaporates slowly can pile up past a layer. A metal complex's saddle is raised as its reactants are, and any other by the mean of its two sides. There are no hydrogen bonds between unlike species, so NH3 and H2O are hindered too much. In 5678 of our rev-vdW-DF2 calculations of a fragment or a saddle in a layer of another, made after this rule was chosen, the mean rise was 0.52 eV, and 0.80 eV by this rule, whose mean error was 0.50 eV (77% of the rises' mean size). 40% of those layers were of O, CO, Cl or F, and 75% on pure metals. A full layer can jam, since a step's products need their whole size in it, which can give a false lack of growth. Growth can be very sensitive to those sizes: making one residue 7% smaller cut one cycle's a hundredfold, and giving fragments that differ only in H their own sizes, in place of one, moved some onsets by over 200 K, in several functionals alike. The model also assumes that H crowds only H, that bare metal atoms crowd only each other, that a co-reactant's own O, N, halogen, Si, B, Al or Zn species crowd only each other (but for O beside a halide or oxide precursor), and that all the rest crowd each other. In DFT's layers those groups do crowd each other. The assumption stands in for a real layer's defects and for reactions on top of it, so the groups' amounts can add up to more than a real face holds. One further run has a single group. Where a layer was calculated in two cells, and its lone fragment binds more strongly in the wider one than in the narrower, that gain is left out, as is any smaller repulsion."}, "checks_against_measurements": ["This model missed our pass mark against published processes (70% of each outcome right, and temperatures within 50 K, better than guessing their median and 75% in order). So did an earlier version, whose cases guided its changes. It ran at its own doses, on flat faces, and is fitted to no case, but wasn't built blind to any. Growth counted, self-limited or not, at any temperature that the paper tried, unless one foreign solid stayed favoured. The figures are rev-vdW-DF2's. Its new cases are too few for a pass. Of 6 processes that grew the metal, it grew it in 3, but all of those are just old cases with one more dose. In 6 that grew an oxide or a nitride, it grew no metal, but nothing else either. For 7 precursors, its temperatures of decomposition were a mean 219 K from the published ones (42% of the absolute temperature; +162 K with its sign), or 120 K (23%; +40 K) if their carbon can become graphite, against 85 K for guessing their median. Many of the published ones are only upper bounds, and one is disputed. On the old cases, which are no test of the changes, it grew the metal in 19 of the 24 that did (RPBE in 4, and rev-vdW-DF2 in 2 if every adsorbate crowds every other), and wrongly in 3 of the 11 that didn't. It was off by 78 K (16%; +58 K) in 18 lowest reported temperatures of growth, against 47 K for guessing, and by 267 K (50%; +255 K) in 8 of decomposition, or 126 K (24%; +37 K) with graphite, against 86 K. Temperatures outside 50 to 650 °C count as those ends, and without graphite 9 of the 15 precursors didn't decompose below 650 °C. Most of the processes that grew the metal burn the ligands of Ru, Rh or Ir, and none confirms the model's growth from a chloride, or of a silicide or an aluminide.", "Against the tabulated enthalpies of 26 whole reactions of 12 precursors (halides, carbonyls and RuO₄), for each molecule of precursor, the mean absolute error was 1.57 eV (47% of the mean size) in rev-vdW-DF2, 1.59 (47%) in r²SCAN+rVV10, 1.94 (57%) in optB88-vdW and 1.76 (52%) in RPBE. Every one was too far uphill in every method, so the methods' spread doesn't show this error. VASP repeated three of them in all but RPBE, and was a further 0.05 to 0.36 eV uphill (2% to 13% of the error). In rev-vdW-DF2, 93 differences between them of over 0.3 eV (5.1 on average) were 15% off, and 95% had the right sign. So rev-vdW-DF2 missed our pass mark (0.5 eV and 15%). For 3 that burn two precursors' ligands, the mean absolute error was 5.53 eV (8.9% of the mean size) in rev-vdW-DF2, 4.46 (7.1%) in r²SCAN+rVV10, 5.67 (9.1%) in optB88-vdW and 4.88 (7.8%) in RPBE. So rev-vdW-DF2 missed our pass mark (the same).", "Against 15 barriers of small molecules on Ru, Rh, Ir and NiAl, derived from measurements (three are those of functionals that match molecular beams, one of them RPBE), the mean absolute error was 0.41 eV (46% of the mean size) in rev-vdW-DF2, 0.50 (55%) in r²SCAN+rVV10, 0.35 (39%) in optB88-vdW and 0.16 (18%) in RPBE. On average rev-vdW-DF2 put the 7 from the gas 0.56 eV (77%) too low, the 5 splittings on the surface 0.29 eV (31%) too low and the 3 recombinations 0.28 eV (22%) too high. In rev-vdW-DF2, 29 differences between them of over 0.2 eV (0.87 on average) were 58% off, and 86% had the right sign. So rev-vdW-DF2 missed our pass mark (0.2 eV and 25%, with differences under 50% off and 85% right in sign). RPBE met it. Trends between faces are barely tested. No measured case had a halogen, a precursor or a large ligand, or was on Mo or a silicide.", "Against 9 binding energies of H, O and small molecules on Ru, Rh and Ir, derived from measurements, the mean absolute error was 0.33 eV (29% of the mean size) in rev-vdW-DF2, 0.49 (43%) in r²SCAN+rVV10, 0.33 (29%) in optB88-vdW and 0.29 (25%) in RPBE. In rev-vdW-DF2, all of them were too strong. RPBE's error is mostly that of NH₃ and two alkanes, which it binds too weakly or not at all. In rev-vdW-DF2, 7 differences between them of over 0.2 eV (0.61 on average) were 25% off, and 100% had the right sign. So rev-vdW-DF2 missed our pass mark (0.2 eV and 25%, with differences under 50% off and 85% right in sign). Trends between faces are barely tested. No measured case had a halogen, a precursor or a large ligand, or was on Mo or a compound."], "this_network": {"fragments": 85, "steps": {"with a saddle": 120, "with no saddle on their lowest proposed path": 2, "with an estimated top": 2}, "layers": 16}, "how_steps_are_given": "Each functional's list is the reaction energy and the barrier (electronic, in eV), and log10 of the rate constant per second at 200, 300 and 400 °C. All are for the bare face, and count from reactants that lie apart, so crowding changes them. A rate is the constant times each reactant's coverage, and a landing's is for one site at its dose's pressure. The bonds and the prefactor are rev-vdW-DF2's, and the prefactor goes with the electronic barrier at 300 °C. The lists of fastest steps rank only scissions, chosen transfers and desorption, and not additions or most other reverse steps, which may be faster.", "cycle": {"simulation": "rev-vdW-DF2's at 450 °C", "outcome": "self-limited growth, with solid C favoured; a dose converts or removes nearly all of the main solid within reach, so the amounts may depend on that assumed depth", "its mean cycle's balance for each Sc atom, to two figures, without traces but with side reactions, which an endless supply of gas can make huge": "ScCp3(g) + 3.7 [Al(N(CH3)2)3]2(g) + 6.9 Al(N(CH3)2)3(g) → 0.77 Al3Sc(s) + 0.2 ScAl2(s) + 0.028 ScAl(s) + 11 AlH(N(CH3)2)2(g) + 0.29 AlCp(g) + 0.83 CpH(g) + 20 CH3NCH2(g) + 1.2 C2H4(g) + 3.5 C2H2(g) + 0.058 HCN(g) + 3 H2(g)", "route": "One closed route along that cycle's net flows, for one unit of Al3Sc. Others run beside it, so its net reaction needn't be the balance. On balance this route takes up no H2.", "net": {"reaction": "ScCp3(g) + 3/2 [Al(N(CH3)2)3]2(g) → Al3Sc(s) + 9 CH3NCH2(g) + 15/2 C2H2(g) + 9/2 H2(g)", "electronic energy, and free energy at 200, 300 and 400 °C with each gas at 1 bar, in eV": {"rev-vdW-DF2": [33.06, 16.4, 13.42, 10.43], "r²SCAN+rVV10": [35.62, 18.96, 15.99, 13.0], "optB88-vdW": [33.38, 16.72, 13.74, 10.76], "RPBE": [26.97, 10.3, 7.33, 4.34]}, "agreement": "The functionals agree on the sign at 300 °C, where they differ by up to 8.66 eV, or 69% of its mean size.", "by_other_methods": {"about": "Enthalpy at 298 K, partly from measurement. The gases and the solid's free atoms are in each method, in Gaussians, with rev-vdW-DF2's vibrations. The atoms condense by their elements' measured enthalpies of sublimation (CRC Handbook, 2000), and a compound forms from its elements in rev-vdW-DF2. It has no spin–orbit coupling, whose lowering of a heavy atom would put deposition further downhill. No rate or simulation uses it. Against the tabulated enthalpies of 12 reductions of gaseous halides and oxides by H₂, the mean absolute error was 0.46 eV (20% of the mean size) in ωB97M-V, 0.55 (23%) in ωB97M(2) and 0.35 (15%) in CCSD(T). So ωB97M-V missed our pass mark (0.5 eV and 15%). On the 26 reactions by which the slabs' methods were checked, the mean absolute error was 0.72 eV (21% of the mean size) in ωB97M-V, 0.85 (25%) in ωB97M(2) and 0.32 (9.4%) in CCSD(T). On the 3 that burn ligands, the mean absolute error was 1.68 eV (2.7% of the mean size) in ωB97M-V, 1.68 (2.7%) in ωB97M(2) and 0.32 (2.1%) in CCSD(T) (on the 1 that gave a value). No scored case had Rh or Ir.", "enthalpy_at_25_°C_eV": {"ωB97M-V": 31.68, "ωB97M(2)": 31.37}}}, "doses": [{"dose": "ScCp3", "sum": "Al3Sc(s) + ScCp3(g) → ScAl2(s) + ScAl(s) + 3/2 C2H2(g) + 6 H2(g) + 6 C2*", "steps": [{"step": "ScCp3(g) → ScCp3*", "rev-vdW-DF2": [-1.47, 0.0, 3.7, 3.7, 3.6], "r²SCAN+rVV10": [-1.48, 0.0, 3.7, 3.7, 3.6], "optB88-vdW": [-1.51, 0.0, 3.7, 3.7, 3.6], "RPBE": [-0.22, 0.0, 0.9, 0.6, 0.5]}, {"step": "ScCp3* → ScCp2* + (Cp)*", "note": "Its lowest proposed path had no saddle. Any further barrier is the height of a pose on that path over the lowest one.", "rev-vdW-DF2": [-0.88, 0.22, 10.3, 10.7, 11.0], "r²SCAN+rVV10": [-0.83, 0.27, 9.9, 10.4, 10.7], "optB88-vdW": [-0.79, 0.2, 10.6, 10.9, 11.2], "RPBE": [-0.26, 0.48, 7.6, 8.5, 9.1], "log10_prefactor": 12.7}, {"step": "ScCp2* → Sc(cyclo[CCHCHCHCH])(Cp)* + H*", "times": "2", "rev-vdW-DF2": [-0.42, 0.83, 5.8, 7.0, 7.9], "r²SCAN+rVV10": [-0.52, 0.81, 5.9, 7.1, 8.0], "optB88-vdW": [-0.43, 0.87, 5.3, 6.6, 7.6], "RPBE": [-0.29, 0.93, 4.6, 6.1, 7.1], "bonds_at_the_saddle": "C–H 1.35 Å", "log10_prefactor": 14.3}, {"step": "Sc(cyclo[CCHCHCHCH])(Cp)* → Sc(Cp)* + cyclo[CCHCHCHCH]*", "times": "2", "note": "Its top is the highest of several saddles.", "rev-vdW-DF2": [0.46, 1.02, 1.9, 3.8, 5.1], "r²SCAN+rVV10": [0.5, 1.13, 0.7, 2.8, 4.3], "optB88-vdW": [0.48, 1.04, 1.7, 3.7, 5.0], "RPBE": [0.36, 0.98, 2.3, 4.2, 5.4], "bonds_at_the_saddle": "Sc–C 3.39 Å", "log10_prefactor": 12.8}, {"step": "Sc(Cp)* → Sc(cyclo[CCHCHCHCH])* + H*", "rev-vdW-DF2": [0.12, 1.15, 2.2, 4.0, 5.3], "r²SCAN+rVV10": [0.14, 1.26, 1.0, 3.0, 4.5], "optB88-vdW": [0.14, 1.18, 1.8, 3.7, 5.1], "RPBE": [0.51, 1.38, -0.2, 2.0, 3.6], "bonds_at_the_saddle": "C–H 1.72 Å", "log10_prefactor": 14.1}, {"step": "Sc(Cp)* + (Cp)* → ScCp2*", "rev-vdW-DF2": [0.07, 0.64, 5.6, 6.8, 7.6], "r²SCAN+rVV10": [0.07, 0.73, 4.6, 6.0, 7.0], "optB88-vdW": [0.05, 0.63, 5.8, 6.9, 7.7], "RPBE": [0.24, 0.69, 5.1, 6.4, 7.3], "bonds_at_the_saddle": "Sc–C 4.16 Å", "log10_prefactor": 12.4}, {"step": "Sc(cyclo[CCHCHCHCH])* → Sc* + cyclo[CCHCHCHCH]*", "note": "Its top is the highest of several saddles.", "rev-vdW-DF2": [1.2, 1.77, -6.0, -2.7, -0.4], "r²SCAN+rVV10": [1.34, 2.02, -8.7, -4.9, -2.3], "optB88-vdW": [1.21, 1.75, -5.8, -2.5, -0.2], "RPBE": [1.36, 1.96, -8.1, -4.4, -1.8], "bonds_at_the_saddle": "Sc–C 3.63 Å", "log10_prefactor": 12.8}, {"step": "cyclo[CCHCHCHCH]* → cyclo[CCCHCHCH]* + H*", "times": "3", "rev-vdW-DF2": [-0.12, 1.28, 0.8, 3.0, 4.5], "r²SCAN+rVV10": [-0.16, 1.32, 0.5, 2.7, 4.2], "optB88-vdW": [-0.16, 1.3, 0.7, 2.8, 4.3], "RPBE": [0.02, 1.38, -0.2, 2.1, 3.8], "bonds_at_the_saddle": "C–H 1.64 Å", "log10_prefactor": 14.3}, {"step": "cyclo[CCCHCHCH]* → CCHCHCHC*", "times": "3", "rev-vdW-DF2": [0.82, 1.21, 1.5, 3.6, 5.2], "r²SCAN+rVV10": [0.81, 1.21, 1.5, 3.6, 5.2], "optB88-vdW": [0.7, 1.13, 2.3, 4.3, 5.8], "RPBE": [0.66, 1.07, 3.0, 4.9, 6.2], "bonds_at_the_saddle": "C–C 2.28 Å", "log10_prefactor": 14.3}, {"step": "CCHCHCHC* → CCHCHCC* + H*", "times": "3", "rev-vdW-DF2": [0.43, 1.2, 1.9, 3.8, 5.2], "r²SCAN+rVV10": [0.37, 1.2, 1.8, 3.8, 5.2], "optB88-vdW": [0.42, 1.27, 1.2, 3.3, 4.7], "RPBE": [0.5, 1.37, 0.1, 2.4, 4.0], "bonds_at_the_saddle": "C–H 1.49 Å", "log10_prefactor": 14.4}, {"step": "CCHCHCC* → CHCHC* + C2*", "times": "3", "rev-vdW-DF2": [-0.11, 0.94, 2.8, 4.4, 5.5], "r²SCAN+rVV10": [-0.17, 1.05, 1.6, 3.5, 4.8], "optB88-vdW": [-0.18, 0.87, 3.6, 5.1, 6.1], "RPBE": [0.28, 1.38, -1.9, 0.6, 2.3], "bonds_at_the_saddle": "C–C 1.93 Å", "log10_prefactor": 12.7}, {"step": "CHCHC* → CHC* + CH*", "times": "3", "rev-vdW-DF2": [0.67, 1.4, -0.3, 2.2, 4.0], "r²SCAN+rVV10": [0.4, 1.39, -0.2, 2.3, 4.0], "optB88-vdW": [0.59, 1.38, -0.1, 2.4, 4.1], "RPBE": [0.88, 1.42, -0.6, 2.0, 3.8], "bonds_at_the_saddle": "C–C 2.30 Å", "log10_prefactor": 14.5}, {"step": "CHC* → C2* + H*", "times": "3", "rev-vdW-DF2": [-0.21, 0.88, 5.0, 6.4, 7.5], "r²SCAN+rVV10": [-0.19, 1.01, 3.7, 5.4, 6.5], "optB88-vdW": [-0.26, 0.89, 4.9, 6.4, 7.4], "RPBE": [-0.07, 0.99, 3.9, 5.5, 6.7], "bonds_at_the_saddle": "C–H 1.58 Å", "log10_prefactor": 14.2}, {"step": "2 CH* → C2H2*", "times": "3/2", "rev-vdW-DF2": [-0.45, 0.61, 6.1, 7.3, 8.1], "r²SCAN+rVV10": [-0.24, 0.81, 3.9, 5.5, 6.5], "optB88-vdW": [-0.34, 0.67, 5.4, 6.7, 7.6], "RPBE": [-0.64, 0.54, 6.8, 7.9, 8.6], "bonds_at_the_saddle": "C–C 2.39 Å", "log10_prefactor": 12.6}, {"step": "C2H2* → C2H2(g)", "times": "3/2", "rev-vdW-DF2": [2.35, 2.35, -7.7, -3.4, -0.4], "r²SCAN+rVV10": [2.52, 2.52, -9.5, -4.9, -1.7], "optB88-vdW": [2.35, 2.35, -7.7, -3.5, -0.5], "RPBE": [1.71, 1.71, -0.9, 2.2, 4.3], "log10_prefactor": 17.2}, {"step": "2 H* → H2*", "times": "6", "note": "Its top is the highest of several saddles.", "rev-vdW-DF2": [0.59, 1.05, 2.3, 4.3, 5.6], "r²SCAN+rVV10": [0.71, 1.14, 1.3, 3.5, 4.9], "optB88-vdW": [0.6, 1.1, 1.8, 3.8, 5.2], "RPBE": [0.52, 2.5, 4.4, 5.8], "bonds_at_the_saddle": "H–H 1.01 Å", "log10_prefactor": 13.5}, {"step": "H2* → H2(g)", "times": "6", "rev-vdW-DF2": [0.28, 0.28, 11.8, 12.1, 12.3], "r²SCAN+rVV10": [0.3, 0.3, 11.5, 11.9, 12.2], "optB88-vdW": [0.27, 0.27, 11.9, 12.2, 12.4], "RPBE": [0.09, 0.09, 13.0, 13.1, 13.1], "log10_prefactor": 14.6}, {"step": "Sc* → Sc(s)", "reaction_energy_eV": {"rev-vdW-DF2": -0.43, "r²SCAN+rVV10": -0.4, "optB88-vdW": -0.45, "RPBE": -0.41}}, {"step": "Al3Sc(s) → ScAl2(s) + Al*", "reaction_energy_eV": {"rev-vdW-DF2": 0.48, "r²SCAN+rVV10": 0.39, "optB88-vdW": 0.41, "RPBE": 0.42}}, {"step": "Sc(s) + Al* → ScAl(s)", "reaction_energy_eV": {"rev-vdW-DF2": -1.0, "r²SCAN+rVV10": -1.02, "optB88-vdW": -0.94, "RPBE": -0.97}}]}, {"dose": "Al(N(CH3)2)3", "sum": "ScAl2(s) + ScAl(s) + 3/2 [Al(N(CH3)2)3]2(g) → 2 Al3Sc(s) + 9 CH3NCH2(g) + 9/2 H2(g)", "steps": [{"step": "[Al(N(CH3)2)3]2(g) → 2 Al(N(CH3)2)3*", "times": "3/2", "rev-vdW-DF2": [-2.17, 0.0, 4.7, 4.6, 4.3], "r²SCAN+rVV10": [-2.15, 0.0, 4.7, 4.6, 4.5], "optB88-vdW": [-2.24, 0.0, 4.7, 4.6, 4.5], "RPBE": [0.21, 0.21, -9.1, -10.0, -10.6]}, {"step": "Al(N(CH3)2)3* → Al(N(CH3)2)2* + N(CH3)2*", "times": "3", "rev-vdW-DF2": [0.03, 0.49, 7.8, 8.6, 9.3], "r²SCAN+rVV10": [0.04, 0.51, 7.6, 8.5, 9.1], "optB88-vdW": [0.08, 0.54, 7.2, 8.2, 8.9], "RPBE": [-0.18, 0.57, 7.0, 8.0, 8.7], "bonds_at_the_saddle": "Al–N 2.68 Å", "log10_prefactor": 13.0}, {"step": "Al(N(CH3)2)2* → Al(N(CH3)2)* + N(CH3)2*", "times": "3", "rev-vdW-DF2": [0.39, 0.73, 6.3, 7.6, 8.5], "r²SCAN+rVV10": [0.32, 0.77, 5.9, 7.3, 8.2], "optB88-vdW": [0.43, 0.74, 6.2, 7.5, 8.5], "RPBE": [0.24, 0.59, 7.8, 8.8, 9.6], "bonds_at_the_saddle": "Al–N 3.09 Å", "log10_prefactor": 14.0}, {"step": "Al(N(CH3)2)* → Al* + N(CH3)2*", "times": "3", "rev-vdW-DF2": [0.0, 0.49, 7.4, 8.3, 8.9], "r²SCAN+rVV10": [0.07, 0.71, 5.1, 6.4, 7.3], "optB88-vdW": [-0.01, 0.46, 7.7, 8.5, 9.1], "RPBE": [0.49, 0.86, 3.5, 5.0, 6.1], "bonds_at_the_saddle": "Al–N 2.82 Å", "log10_prefactor": 12.6}, {"step": "N(CH3)2* → CH3NCH2* + H*", "times": "9", "rev-vdW-DF2": [-0.46, 0.77, 6.2, 7.4, 8.2], "r²SCAN+rVV10": [-0.55, 0.83, 5.5, 6.8, 7.7], "optB88-vdW": [-0.45, 0.81, 5.7, 7.0, 7.8], "RPBE": [-0.24, 0.92, 4.6, 6.0, 7.0], "bonds_at_the_saddle": "C–H 1.75 Å", "log10_prefactor": 14.1}, {"step": "CH3NCH2* → CH3NCH2(g)", "times": "9", "rev-vdW-DF2": [2.03, 2.03, -3.4, 0.2, 2.8], "r²SCAN+rVV10": [2.21, 2.21, -5.3, -1.3, 1.4], "optB88-vdW": [2.06, 2.06, -3.7, 0.0, 2.6], "RPBE": [1.06, 1.06, 6.9, 8.8, 10.0], "log10_prefactor": 18.1}, {"step": "ScAl2(s) + Al* → Al3Sc(s)", "reaction_energy_eV": {"rev-vdW-DF2": -0.48, "r²SCAN+rVV10": -0.39, "optB88-vdW": -0.41, "RPBE": -0.42}}, {"step": "1/2 ScAl(s) + Al* → 1/2 Al3Sc(s)", "times": "2", "reaction_energy_eV": {"rev-vdW-DF2": -0.53, "r²SCAN+rVV10": -0.54, "optB88-vdW": -0.47, "RPBE": -0.54}}, {"step": "2 H* → H2*", "times": "9/2", "values": "as above"}, {"step": "H2* → H2(g)", "times": "9/2", "values": "as above"}]}, {"dose": "H2", "sum": "6 H2(g) + 6 C2* → 6 C2H2(g)", "steps": [{"step": "H2(g) → H2*", "times": "6", "rev-vdW-DF2": [-0.28, 0.0, 5.8, 5.7, 5.7], "r²SCAN+rVV10": [-0.3, 0.0, 5.8, 5.7, 5.7], "optB88-vdW": [-0.27, 0.0, 5.8, 5.7, 5.7], "RPBE": [-0.09, 0.0, 4.9, 5.0, 5.1]}, {"step": "H2* → 2 H*", "times": "6", "note": "Its top is the highest of several saddles.", "rev-vdW-DF2": [-0.59, 0.46, 8.2, 8.9, 9.3], "r²SCAN+rVV10": [-0.71, 0.43, 8.6, 9.2, 9.6], "optB88-vdW": [-0.6, 0.5, 7.8, 8.5, 9.1], "RPBE": [-0.52, 0.52, 7.7, 8.4, 8.9], "bonds_at_the_saddle": "H–H 1.01 Å", "log10_prefactor": 12.9}, {"step": "C2* + H* → CHC*", "times": "6", "rev-vdW-DF2": [0.21, 1.09, 1.6, 3.6, 5.0], "r²SCAN+rVV10": [0.19, 1.19, 0.6, 2.8, 4.3], "optB88-vdW": [0.26, 1.14, 1.1, 3.2, 4.7], "RPBE": [0.07, 1.06, 1.9, 3.9, 5.3], "bonds_at_the_saddle": "C–H 1.58 Å", "log10_prefactor": 13.2}, {"step": "CHC* + H* → C2H2*", "times": "6", "rev-vdW-DF2": [-0.38, 1.07, 2.3, 4.2, 5.6], "r²SCAN+rVV10": [-0.25, 1.27, 0.1, 2.5, 4.1], "optB88-vdW": [-0.35, 1.12, 1.7, 3.8, 5.2], "RPBE": [-0.59, 0.94, 3.7, 5.4, 6.6], "bonds_at_the_saddle": "C–H 1.57 Å", "log10_prefactor": 13.6}, {"step": "C2H2* → C2H2(g)", "times": "6", "values": "as above"}]}]}, "competing_reactions": {"fastest_steps_of_each_reactant_and_ligand": {"ScCp3*": [{"step": "ScCp3* → ScCp2* + (Cp)*", "values": "as above"}, {"step": "ScCp3* → Sc(cyclo[CCHCHCHCH])Cp2* + H*", "rev-vdW-DF2": [-0.98, 4.0, 5.6, 6.8], "r²SCAN+rVV10": [-0.93, 1.09, 3.3, 5.1, 6.3], "optB88-vdW": [-0.93, 1.02, 4.1, 5.7, 6.8], "RPBE": [-0.02, 1.16, 2.7, 4.5, 5.8], "bonds_at_the_saddle": "C–H 1.72 Å", "log10_prefactor": 14.7}, {"step": "ScCp3* → ScCp3(g)", "rev-vdW-DF2": [1.47, 1.47, 2.5, 5.1, 6.9], "r²SCAN+rVV10": [1.48, 1.48, 2.5, 5.1, 6.9], "optB88-vdW": [1.51, 1.51, 2.1, 4.8, 6.6], "RPBE": [0.22, 0.22, 13.0, 13.1, 13.1], "log10_prefactor": 18.1}], "Al(N(CH3)2)3*": [{"step": "Al(N(CH3)2)3* → Al(N(CH3)2)2* + N(CH3)2*", "values": "as above"}, {"step": "Al(N(CH3)2)3* → Al(N(CH3)2)3(g)", "rev-vdW-DF2": [2.03, 2.03, -2.4, 1.2, 3.8], "r²SCAN+rVV10": [2.13, 2.13, -3.4, 0.4, 3.0], "optB88-vdW": [2.14, 2.14, -3.5, 0.3, 3.0], "RPBE": [0.32, 0.32, 13.0, 13.1, 13.1], "log10_prefactor": 19.1}], "H2*": [{"step": "H2* → H2(g)", "values": "as above"}, {"step": "H2* → 2 H*", "values": "as above"}], "(Cp)*": [{"step": "(Cp)* → cyclo[CCHCHCHCH]* + H*", "rev-vdW-DF2": [0.12, 1.62, -2.6, 0.1, 2.0], "r²SCAN+rVV10": [0.05, 1.63, -2.7, 0.0, 1.9], "optB88-vdW": [0.1, 1.68, -3.2, -0.4, 1.6], "RPBE": [0.31, 1.75, -4.0, -1.0, 1.0], "bonds_at_the_saddle": "C–H 1.67 Å", "log10_prefactor": 14.3}], "N(CH3)2*": [{"step": "N(CH3)2* → CH3NCH2* + H*", "values": "as above"}]}, "the_precursor_alone": {"about": "One dose and purge of the precursor on the clean face at 400 °C, in rev-vdW-DF2's simulation.", "gases_given_off_less_taken_up_per_nm2": {"H2(g)": 2.5, "ScCp3(g)": -1.4, "C2H2(g)": 0.078, "CpH(g)": 0.058, "AlCp(g)": 0.011}, "left_on_each_nm2": {"cyclo[CCCHCHCH]*": 1.1, "Sc(cyclo[CCHCHCHCH])(Cp)*": 1.1, "C2*": 0.7, "Al*": 0.4, "Sc(cyclo[CCHCHCHCH])*": 0.33, "C*": 0.065}, "one_of_its_routes": "ScCp3(g) → Sc(cyclo[CCHCHCHCH])(Cp)* + cyclo[CCCHCHCH]* + 3/2 H2(g)", "steps": [{"step": "ScCp3(g) → ScCp3*", "values": "as above"}, {"step": "ScCp3* → ScCp2* + (Cp)*", "values": "as above"}, {"step": "ScCp2* → Sc(cyclo[CCHCHCHCH])(Cp)* + H*", "times": "2", "values": "as above"}, {"step": "Sc(cyclo[CCHCHCHCH])(Cp)* → Sc(Cp)* + cyclo[CCHCHCHCH]*", "values": "as above"}, {"step": "Sc(Cp)* + (Cp)* → ScCp2*", "values": "as above"}, {"step": "cyclo[CCHCHCHCH]* → cyclo[CCCHCHCH]* + H*", "values": "as above"}, {"step": "2 H* → H2*", "times": "3/2", "values": "as above"}, {"step": "H2* → H2(g)", "times": "3/2", "values": "as above"}]}, "by_thermodynamics": {"about": "Each reactant's most favourable overall reaction by itself or with the film, whatever its rate, among the calculated solids and this network's gases, by rev-vdW-DF2's free energy at 300 °C.", "ScCp3": {"reaction": "33/5 Al3Sc(s) + ScCp3(g) → 99/20 Al4C3(s) + 1/20 Sc2C3(s) + 15/2 ScH2(s)", "electronic energy, and free energy at 200, 300 and 400 °C with each gas at 1 bar, in eV": {"rev-vdW-DF2": [-9.76, -9.31, -8.86, -8.41], "r²SCAN+rVV10": [-11.68, -11.23, -10.77, -10.33], "optB88-vdW": [-12.72, -12.27, -11.81, -11.37], "RPBE": [-2.11, -1.65, -1.2, -0.75]}, "agreement": "The functionals agree on the sign at 300 °C, where they differ by up to 10.61 eV, or 130% of its mean size."}, "Al(N(CH3)2)3": {"reaction": "5 Al3Sc(s) + [Al(N(CH3)2)3]2(g) → 4 Al4C3(s) + AlN(s) + 5 ScN(s) + 18 H2(g)", "electronic energy, and free energy at 200, 300 and 400 °C with each gas at 1 bar, in eV": {"rev-vdW-DF2": [-10.71, -23.68, -25.5, -27.38], "r²SCAN+rVV10": [-11.86, -24.83, -26.65, -28.53], "optB88-vdW": [-13.3, -26.26, -28.09, -29.96], "RPBE": [-4.86, -17.83, -19.65, -21.53]}, "agreement": "The functionals agree on the sign at 300 °C, where they differ by up to 8.44 eV, or 34% of its mean size."}, "H2": "none"}, "decomposition_in_the_gas": {"method": "Single points in Gaussian bases in our DFT code, on PBE0-D3(BJ) structures, for the single steps that a search with the learned potential OrbMol-v2 found likeliest. Saddles have transition-state theory's rates, and bonds that break without one a ceiling, from rejoining at every collision. The rates are for 10 Pa of the vapour in 100 Pa of N2, and are forward ones alone, so less is lost where the products rejoin. Surfaces, chains and routes of several steps aren't counted, and can be far faster. Against 5 measured rates of silanes' and aluminium alkyls' eliminations at high pressure, the rates were off by a mean factor of 18.1 in ωB97M-V, 19.8 in PBE0-D3(BJ) and 86.0 in r²SCAN-D4. As free-energy barriers, in ωB97M-V, 8 differences between them of over 0.2 eV (0.68 on average) were 29% off, and 100% had the right sign. So ωB97M-V missed our pass mark (tenfold, with differences under 50% off and 85% right in sign). No transition metal's rate was checked, nor the slowing at low pressure. These rates aren't in the simulation.", "ScCp3": {"fastest_at_400_°C": "ScCp3 → ScCp2 + Cp", "log10 of a ceiling on the calculated channels' forward rate per second at 200, 300 and 400 °C": {"ωB97M-V": [-10.7, -5.1, -1.2], "PBE0-D3(BJ)": [-9.8, -4.4, -0.6], "r²SCAN-D4": [-10.0, -4.6, -0.7], "ωB97M(2)": [-13.1, -7.1, -2.9], "CCSD(T)": [-12.9, -6.9, -2.7]}}, "Al(N(CH3)2)3": {"fastest_at_400_°C": "Al(N(CH3)2)3 → AlH(N(CH3)2)2 + CH3NCH2", "doubts": ["These are the rates of the route through single Al(N(CH3)2)3 alone, and neither the vapour's rate nor a ceiling on it: at 300 °C it's mostly oligomers, which may decompose far faster by themselves.", "Some of these results are doubtful; see the notes after them."], "log10 of the calculated channels' forward rate per second at 200, 300 and 400 °C": {"ωB97M-V": [-10.5, -5.0, -1.2], "PBE0-D3(BJ)": [-9.6, -4.3, -0.5], "r²SCAN-D4": [-8.3, -3.2, 0.4], "ωB97M(2)": [-10.5, -5.0, -1.2], "CCSD(T)": [-10.8, -5.3, -1.4]}, "notes_on_the_results": {"doubts": ["The splitting of Al2(N(CH3)2)6 isn't counted as decomposition. In ωB97M-V, under 0.1% of the formula units in 10 Pa are single Al(N(CH3)2)3 at 100 °C, and 16.8% at 400 °C. The total lacks their reactions with each other, and the oligomers' own channels."]}}, "H2": {"fastest_at_400_°C": "H2 → 2 H", "log10 of a ceiling on the calculated channels' forward rate per second at 200, 300 and 400 °C": {"ωB97M-V": [-39.8, -31.6, -25.8], "PBE0-D3(BJ)": [-38.0, -30.1, -24.5], "r²SCAN-D4": [-39.4, -31.3, -25.6], "ωB97M(2)": [-39.8, -31.6, -25.8], "CCSD(T)": [-40.2, -31.9, -26.1]}}}}, "simulated_growth": {"about": "Simulated every 25 °C. Growth is the metal's atoms a nm² in the last cycle, and counts from 0.15. It's unlimited, as in chemical vapour deposition, if it's over 30 or if a dose of the precursor by itself still deposits over a quarter as much after 200 to 1,900 s of it, on the shared steps, which lack any traps or routes that this cycle's add. That deposit may then still be changing, by tenfold or more. What one reactant deposits otherwise is named at about that share, and etching is a net loss of the metal. Such rates assume an endless supply of gas. Self-limited growth needn't be saturated, since the cycle may clear the residues that stop a reactant by itself. A window is where growth is self-limited, the metal's share of the deposit is within 9 at.% of the film's, the precursor doesn't go on depositing with its residues, and no foreign solid is named. One is named only if it's favoured at the end of every dose (in unlimited growth, of the precursor's), among the elements and the incomplete set of compounds, nearly all binary, that were calculated. The face also has to hold over one atom a nm² of each of its foreign elements, even if only in whole ligands, so a solid may be favoured within a window too. Of several, the one that gains most for each of its atoms is named, though another may be more stable. Where the cycles swing, and no solid passes that test in all of them, one that passes it in over half of them is named. All four functionals put every checked deposition from a halide, a carbonyl or RuO4 too far uphill, by about half of its enthalpy's mean size, so a lack of growth, or etching, may be false even where they agree.", "doubt": "As the precursor lands, a ligand already lets go of much of its hold on the metal, so its binding includes that, and its first barriers aren't those of the whole molecule. Whether a search finds such a form is partly chance, and can make similar precursors' binding differ by over 2 eV. The precursor's carbon has no sink in the model's main runs, so any that stays shuts the face, and limits the growth by assumption. A lack of deposition by the precursor alone, or a window's upper end, is therefore no sign that it's stable. In the other limit, if its carbon can also become graphite with no barrier, which may be too easy, the precursor alone first goes on depositing at 350 °C in rev-vdW-DF2. Only bare C atoms and chains become graphite, so any other fragments can jam the face, and delay that by over 100 K. At 350 to 375 °C in rev-vdW-DF2 the cycles don't settle, but swing, and their mean is given. Such swings need the model's uniform layer, and may not be real. Near or below the simulated amounts of N*, DFT's layers rebuild the face or react, so their saturation is unsure, and a real face may go on reacting.", "rev-vdW-DF2": {"outcomes": {"50 to 100 °C": "no growth of Al3Sc, with solid ScN favoured", "125 to 275 °C": "no growth of Al3Sc, with solid AlN favoured", "300 to 425 °C": "no growth of Al3Sc, with solid ScN favoured", "450 °C": "self-limited growth, with solid C favoured; a dose converts or removes nearly all of the main solid within reach, so the amounts may depend on that assumed depth", "475 °C": "self-limited growth, off the film's composition, with solid Sc2C3 favoured", "500 to 600 °C": "self-limited growth, off the film's composition, with solid Sc4C3 favoured", "625 to 650 °C": "the cycles deposit an excess of the co-reactant's metal, off the film's composition, with solid AlN favoured; the co-reactant by itself, from the clean face, goes on depositing its own metal"}, "°C": [100, 150, 200, 250, 300, 350, 400], "Sc in a cycle": [0, 0, 0, 0, 0.031, 0.14, 0.14], "Al in a cycle": [0, 0, 0, 0, 0, 0.42, 0.28], "Sc from the precursor alone, with no sink for its carbon": [0, 0, 0, 0, 0, 0, 0], "Sc from the precursor alone, if its residues can form solids, and its carbon graphite, with no barrier": [0, 0, 0, 0, 0.022, 0.41, 2.9], "still_changing_in_the_last_cycle": "75 and 300 to 325 °C", "where_the_layer_swings_from_cycle_to_cycle_so_that_the_last_ones'_mean_is_given": "350 to 450 °C", "C left in broken ligands by its first dose": [6.8, 7.0, 12, 14, 14, 14, 14]}, "r²SCAN+rVV10": {"°C": [100, 150, 200, 250, 300, 350, 400], "Sc in a cycle": [0, 0, 0, 0, 0, 0.031, 0.046], "Al in a cycle": [0, 0, 0, 0, 0, 0.091, 0], "Sc from the precursor alone, with no sink for its carbon": [0, 0, 0, 0, 0, 0, 0], "Sc from the precursor alone, if its residues can form solids, and its carbon graphite, with no barrier": [0, 0, 0, 0, 0, 0.0075, 0.12], "still_changing_in_the_last_cycle": "375 °C", "earlier_cycles_that_did_grow_where_the_last_doesn't,_if_ten_or_more": {"400 °C": 34}, "where_the_layer_swings_from_cycle_to_cycle_so_that_the_last_ones'_mean_is_given": "425 to 450 and 500 to 550 °C", "C left in broken ligands by its first dose": [7.7, 7.9, 10, 13, 13, 13, 13], "at_400_°C_where_the_cycles_give_no_growth": {"left_on_each_nm2": {"N*": 16, "Sc(cyclo[CCHCHCHCH])*": 3.2, "C*": 0.57, "Sc*": 0.086}, "most_limiting_step": "None was confirmed. Making CH2CH* + H* → C2H4* ten times faster both ways raises the growth a few cycles later from 0.046 to 0.08, the most of 25 tried that pile up no residue, but that gain fades. Over the last 20 of 200 more cycles the mean growth is 0.025 with that haste, and 0.024 without. No other step was followed so long."}}, "optB88-vdW": {"°C": [100, 150, 200, 250, 300, 350, 400], "Sc in a cycle": [0, 0, 0, 0, 0.011, 0.013, 0.022], "Al in a cycle": [0, 0, 0, 0, 0, 0.037, 0], "Sc from the precursor alone, with no sink for its carbon": [0, 0, 0, 0, 0, 0, 0], "Sc from the precursor alone, if its residues can form solids, and its carbon graphite, with no barrier": [0, 0, 0, 0, 0.045, 0.64, 4.2], "still_changing_in_the_last_cycle": "300, 350 to 400 and 450 to 500 °C", "C left in broken ligands by its first dose": [6.8, 7.1, 12, 14, 14, 14, 14], "at_400_°C_where_the_cycles_give_no_growth": {"left_on_each_nm2": {"N*": 16, "C2*": 5.5, "C*": 2.0, "Al*": 0.16}, "most_limiting_step": "None was confirmed. Making C2H2* → C2H2(g) ten times faster both ways raises the growth a few cycles later from 0.022 to 0.077, the most of 28 tried that pile up no residue, but that gain fades. Over the last 20 of 200 more cycles the mean growth is 0.0041 with that haste, and 0.014 without. No other step was followed so long."}}, "RPBE": {"outcomes": {"50 to 225 °C": "no growth of Al3Sc", "250 to 350 °C": "no growth of Al3Sc, with solid C favoured", "375 to 450 °C": "no growth of Al3Sc", "475 to 650 °C": "no growth of Al3Sc; the co-reactant by itself, from the clean face, goes on depositing its own metal"}, "°C": [100, 150, 200, 250, 300, 350, 400], "Sc in a cycle": [0, 0, 0, 0, 0, 0, 0.0065], "Al in a cycle": [0, 0, 0, 0, 0, 0.0089, 0.021], "Sc from the precursor alone, with no sink for its carbon": [0, 0, 0, 0, 0, 0, 0], "Sc from the precursor alone, if its residues can form solids, and its carbon graphite, with no barrier": [0, 0, 0, 0, 0, 0, 0.018], "atoms from Al(N(CH3)2)3 alone, in one dose after a long exposure of the clean face": [0, 0, 0, 0, 0.04, 0.064, 0.097], "still_changing_in_the_last_cycle": "500 to 550 °C", "C left in broken ligands by its first dose": [0, 0, 0, 0.0051, 0.014, 0.026, 0.041], "at_400_°C_where_the_cycles_give_no_growth": {"left_on_each_nm2": {"Al*": 7.4, "C*": 0.43, "N*": 0.088}, "most_limiting_step": "ScCp3* → ScCp2* + (Cp)*, in the dose and purge of ScCp3. Its barrier on the bare face is 0.48 eV. Made ten times faster both ways, it raises the growth a few cycles later from 0.0065 to 0.031, the most of 30 tried that pile up no residue. Over the last 20 of 200 more cycles the mean growth is 0.031 with that haste, and 0.0065 without."}}, "rev-vdW-DF2, if every adsorbate crowds every other": {"50 to 100 °C": "no growth of Al3Sc, with solid Al4C3 favoured", "125 to 150 °C": "no growth of Al3Sc, with solid ScN favoured", "175 to 275 °C": "no growth of Al3Sc, with solid AlN favoured", "300 °C": "no growth of Al3Sc, with solid ScN favoured", "325 to 450 °C": "no growth of Al3Sc, with solid AlN favoured", "475 °C": "growth, with solid AlN favoured; the co-reactant by itself, from the clean face, goes on depositing its own metal", "500 °C": "no growth of Al3Sc, with solid AlN favoured; the co-reactant by itself, from the clean face, goes on depositing its own metal", "525 to 550 °C": "the cycles deposit an excess of the co-reactant's metal, with solid AlN favoured; the co-reactant by itself, from the clean face, goes on depositing its own metal", "575 to 650 °C": "growth, off the film's composition, with solid AlN favoured; the co-reactant by itself, from the clean face, goes on depositing its own metal"}}, "one_simulated_cycle": {"about": "The mean of the last 37 of the 100 cycles, which swing, of rev-vdW-DF2's simulation at 450 °C, on each nm². Only the largest amounts are given.", "doses": [{"dose": "ScCp3", "gases_given_off_less_taken_up": {"H2(g)": 1.4, "ScCp3(g)": -0.22, "C2H2(g)": 0.076, "AlCp(g)": 0.024}, "left_after_its_purge": {"C2*": 6.6, "N*": 1.8, "Al*": 0.39, "C*": 0.34}, "change_in_solids": {"ScAl2(s)": 0.17, "ScAl(s)": 0.1, "Al3Sc(s)": -0.098}}, {"dose": "Al(N(CH3)2)3", "gases_given_off_less_taken_up": {"CH3NCH2(g)": 4.4, "AlH(N(CH3)2)2(g)": 2.5, "Al(N(CH3)2)3(g)": -1.7, "H2(g)": 1.1, "[Al(N(CH3)2)3]2(g)": -0.82, "C2H2(g)": 0.03, "HCN(g)": 0.012}, "left_after_its_purge": {"C2*": 6.7, "N*": 1.9, "Al*": 0.6, "C*": 0.3, "Al(N(CH3)2)2*": 0.19}, "change_in_solids": {"Al3Sc(s)": 0.29, "ScAl2(s)": -0.22, "ScAl(s)": -0.06}}, {"dose": "H2", "gases_given_off_less_taken_up": {"H2(g)": -1.8, "C2H2(g)": 0.68, "C2H4(g)": 0.28, "CpH(g)": 0.18, "Al(N(CH3)2)3(g)": 0.11, "CH3NCH2(g)": 0.052, "AlCp(g)": 0.042}, "left_after_its_purge": {"C2*": 4.4, "C*": 2.1, "N*": 1.9, "Al*": 0.56}, "change_in_solids": {"ScAl2(s)": 0.095, "ScAl(s)": -0.038, "Al3Sc(s)": -0.021}}]}, "simulated_window_up_to_400_°C": {"rev-vdW-DF2": "none", "r²SCAN+rVV10": "none", "optB88-vdW": "none", "RPBE": "none", "agreement": "No functional has one.", "rev-vdW-DF2, if every adsorbate crowds every other": "none"}}